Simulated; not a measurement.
{"material": "amorphous Zr₇₂Al₂₈ oxide", "family": "amorphous high-κ oxides", "design": {"base": "Zr", "second": "Al", "second_percent": 28, "third": null, "third_percent": 0, "fourth": null, "fourth_percent": 0, "nitrogen": 0}, "nominal_atomic_percent": {"Al": 9.79, "O": 65.03, "Zr": 25.17}, "method": "One cell of this glass, which learned potentials quenched from the melt and DFT then relaxed. One cell's values scatter about the glass's. Springs kept the hot anions from pairing. So fast a quench leaves more disorder than a real glass has, and the composition may really crystallise or unmix. VASP then calculated the cells in r²SCAN+rVV10 at one k-point, without spin. A cell counts as relaxed if no force is over 0.15 eV/Å. A learned potential proposes how the ions follow a strain or a field, and directions in which it slides are pinned. That can leave one cell's modulus a fifth too high. The moduli are Voigt's averages, an upper bound. Neighbours are counted within 1.32 times the cation's usual distance to its three nearest anions, and their means are over the cations. The mean bond length averages each kind of bond's median. The formation energy is from the elements' crystals and molecules, whose runs had their own cutoff and k-meshes, with no correction. The electrons' responses are plain r²SCAN's. The spectrum is of independent electrons on a finer mesh, with the empty bands raised by HSE06's shift. Tauc's line is fitted where α is 30,000 to 200,000 per cm, and no gap is given where it ends well below the cells' lowest transitions. The index is at 633 nm, from ε∞ in a finite field, with that spectrum's dispersion.", "check_against_measurements": {"summary": "Against measurements on dense films and bulk glasses of oxides and oxynitrides, this method's mean error, and its root-mean-square error in a change, were: density 1% low and 5% (45 cases); Young's modulus 18% low and 21% (29 cases); index 1% high and 3% (34 cases); dielectric constant κ 3% low and 37% (76 cases); Tauc gap 13% low and 23% (31 cases, and 1 with no value). Over amorphous materials of all sorts, they were 1% high and 2% for 50 bond lengths, and 1% high and 13% for 53 coordination numbers. No formation energy or thermal conductivity was compared.", "properties": {"density": {"bar": "met", "least_change_taken_as_resolved": "12%"}, "Young's modulus": {"bar": "missed, with an error in a change of 21% (23% among films), against a bar of 11% and 64% for predicting no change", "least_change_taken_as_resolved": "26%"}, "refractive index": {"bar": "missed, with an error in a change of 4.1% among films, against a bar of 3.5% and 19% for predicting no change", "least_change_taken_as_resolved": "7%"}, "dielectric constant κ": {"bar": "missed, with an error in a change of 37% (45% among films), against a bar of 15% and 90% for predicting no change", "least_change_taken_as_resolved": "57%"}, "Tauc gap": {"bar": "missed, with an error in a change of 23%, against a bar of 9% and 39% for predicting no change", "least_change_taken_as_resolved": "26%"}, "mean bond length": {"bar": "missed, with an error in a change of 2.7% among films, against a bar of 2% and 22% for predicting no change", "least_change_taken_as_resolved": "4%"}, "mean coordination number": {"bar": "missed, with an error in a change of 13% (15% among films), against a bar of 10% and 69% for predicting no change", "least_change_taken_as_resolved": "17%"}}}, "known_limit": "In the comparison with measurements, five of nine films with much La or Zr had a calculated κ of 1.6 to 1.8 times the measured one, though two of LaLuO₃ had a third too little. So a rise in κ that comes from adding either may not be real.", "atoms_in_the_cell": {"Al": 10, "O": 65, "Zr": 25}, "density_g_per_cm3": 4.824, "youngs_modulus_gpa": 115.347, "mean_coordination": 5.886, "mean_bond_length_angstrom": 2.061, "formation_energy_ev_per_atom": -3.52, "bulk_modulus_gpa": 117.669, "shear_modulus_gpa": 43.149, "failures": [], "structure_from_the_learned_potential": {"cubic_cell_side_angstrom": 10.736, "positions_angstrom": {"Al": [[3.169, 5.263, 7.122], [6.749, 6.628, 0.286], [3.537, 8.129, 8.092], [10.357, 0.179, 4.117], [6.082, 4.733, 2.012], [5.537, 4.865, 4.565], [9.323, 2.728, 10.697], [5.612, 6.467, 6.549], [6.516, 1.473, 1.769], [1.769, 8.461, 5.278]], "O": [[3.389, 3.25, 3.839], [5.003, 8.031, 6.986], [7.068, 6.285, 2.003], [3.991, 1.954, 9.019], [5.638, 0.946, 0.084], [5.922, 10.405, 5.188], [8.847, 0.075, 5.39], [3.358, 4.452, 0.037], [8.88, 10.512, 10.397], [0.442, 2.313, 6.931], [3.65, 3.602, 7.233], [5.712, 3.202, 5.287], [2.435, 6.641, 1.828], [3.718, 6.317, 8.449], [7.148, 1.603, 3.462], [6.05, 4.917, 0.188], [1.102, 0.669, 3.004], [1.452, 4.057, 2.382], [5.536, 2.983, 1.759], [9.313, 10.486, 2.752], [9.35, 4.413, 10.211], [5.075, 7.408, 0.149], [9.821, 6.615, 2.421], [1.079, 5.88, 10.499], [6.527, 10.348, 1.981], [10.087, 2.017, 4.424], [9.501, 5.043, 7.54], [7.953, 8.401, 4.299], [9.932, 10.341, 7.814], [10.097, 7.895, 7.968], [1.248, 10.563, 10.433], [9.063, 2.131, 9.007], [6.727, 9.796, 9.309], [6.616, 6.186, 5.152], [9.36, 4.688, 4.508], [8.018, 2.925, 6.522], [1.429, 5.447, 7.359], [1.26, 3.26, 9.284], [0.91, 9.069, 1.946], [7.885, 2.083, 0.721], [10.683, 2.026, 0.795], [1.559, 6.756, 4.742], [3.744, 9.717, 0.849], [2.999, 9.034, 4.196], [4.159, 5.664, 5.668], [2.409, 1.428, 5.321], [2.389, 8.13, 9.621], [1.41, 4.299, 4.974], [2.053, 0.189, 8.192], [2.107, 8.467, 7.045], [7.479, 8.278, 0.411], [9.666, 7.067, 5.321], [3.058, 1.855, 0.664], [4.694, 5.344, 3.047], [4.493, 1.136, 6.677], [7.696, 6.558, 9.42], [4.329, 9.677, 8.763], [7.064, 4.379, 3.488], [10.336, 8.473, 10.48], [4.17, 0.628, 2.992], [7.606, 8.798, 7.276], [6.511, 3.038, 9.177], [0.337, 9.549, 5.1], [6.909, 0.969, 7.638], [6.176, 5.05, 7.517]], "Zr": [[9.291, 8.836, 6.175], [1.383, 2.578, 3.965], [2.683, 5.376, 3.555], [4.391, 1.628, 4.61], [7.388, 1.005, 9.636], [2.397, 1.948, 7.349], [5.827, 9.967, 7.182], [3.266, 6.502, 10.596], [8.485, 8.585, 9.344], [0.44, 7.258, 1.266], [4.878, 3.102, 10.582], [8.171, 3.006, 4.539], [0.281, 4.924, 8.957], [8.245, 6.393, 3.727], [5.747, 9.4, 0.355], [0.825, 9.223, 8.707], [1.689, 3.203, 0.557], [2.699, 10.063, 2.618], [7.388, 10.213, 3.828], [5.631, 2.733, 7.304], [7.825, 4.716, 8.646], [10.407, 10.53, 1.003], [9.462, 1.457, 7.08], [3.205, 0.253, 9.975], [0.022, 5.521, 5.779]]}}, "structure_relaxed_by_dft": {"cubic_cell_side_angstrom": 10.731, "positions_angstrom": {"Al": [[3.196, 5.244, 7.123], [6.742, 6.615, 0.227], [3.543, 8.122, 8.097], [10.346, 0.201, 4.148], [6.064, 4.736, 1.982], [5.521, 4.849, 4.542], [9.289, 2.76, 10.723], [5.631, 6.478, 6.521], [6.486, 1.478, 1.776], [1.776, 8.48, 5.28]], "O": [[3.423, 3.277, 3.926], [4.979, 8.033, 6.955], [7.089, 6.253, 1.934], [3.949, 1.921, 9.049], [5.633, 0.943, 0.08], [5.909, 10.444, 5.182], [8.828, 0.074, 5.408], [3.317, 4.413, 0.024], [8.841, 10.522, 10.458], [0.431, 2.282, 6.976], [3.692, 3.591, 7.242], [5.766, 3.197, 5.275], [2.427, 6.62, 1.811], [3.72, 6.31, 8.449], [7.142, 1.622, 3.456], [5.947, 4.94, 0.162], [1.081, 0.687, 3.015], [1.503, 4.007, 2.385], [5.516, 2.988, 1.75], [9.302, 10.502, 2.782], [9.359, 4.425, 10.185], [5.083, 7.421, 0.1], [9.837, 6.581, 2.386], [1.093, 5.916, 10.434], [6.512, 10.347, 1.983], [10.078, 2.026, 4.485], [9.547, 5.051, 7.52], [7.908, 8.388, 4.247], [9.825, 10.314, 7.903], [10.119, 7.882, 7.901], [1.235, 10.585, 10.45], [9.052, 2.149, 9.033], [6.74, 9.8, 9.279], [6.614, 6.172, 5.118], [9.316, 4.7, 4.541], [8.005, 2.986, 6.598], [1.457, 5.411, 7.338], [1.309, 3.213, 9.279], [0.903, 9.077, 1.944], [7.848, 2.118, 0.73], [10.635, 2.034, 0.819], [1.571, 6.776, 4.747], [3.759, 9.688, 0.868], [3.006, 9.063, 4.2], [4.169, 5.649, 5.663], [2.427, 1.431, 5.36], [2.411, 8.148, 9.628], [1.364, 4.317, 4.939], [2.049, 0.157, 8.194], [2.116, 8.46, 7.044], [7.48, 8.267, 0.383], [9.66, 7.089, 5.26], [3.059, 1.797, 0.707], [4.691, 5.356, 3.027], [4.523, 1.129, 6.715], [7.71, 6.539, 9.378], [4.351, 9.66, 8.77], [7.055, 4.368, 3.449], [10.334, 8.478, 10.434], [4.162, 0.657, 2.997], [7.57, 8.742, 7.241], [6.504, 3.051, 9.173], [0.331, 9.564, 5.127], [6.953, 0.966, 7.627], [6.188, 5.065, 7.495]], "Zr": [[9.258, 8.818, 6.16], [1.402, 2.567, 4.008], [2.681, 5.379, 3.552], [4.413, 1.615, 4.641], [7.392, 1.007, 9.643], [2.402, 1.945, 7.407], [5.817, 9.965, 7.18], [3.294, 6.466, 10.596], [8.491, 8.591, 9.319], [0.449, 7.263, 1.232], [4.853, 3.089, 10.571], [8.135, 3.035, 4.572], [0.321, 4.882, 8.939], [8.243, 6.389, 3.683], [5.759, 9.397, 0.341], [0.829, 9.197, 8.695], [1.687, 3.126, 0.577], [2.698, 10.073, 2.609], [7.381, 10.221, 3.819], [5.677, 2.734, 7.298], [7.857, 4.694, 8.576], [10.392, 10.56, 1.027], [9.43, 1.44, 7.104], [3.195, 0.209, 9.988], [0.024, 5.556, 5.775]]}}, "run_times": ["melt and quench on the learned potential PET-MAD-S 1.6 (with VASP's single points, to correct its pressure), 6 runs (100 to 103 atoms): 6,011 to 6,488 s each on 4 vCPUs (AMD EPYC).", "r²SCAN+rVV10 relaxation in VASP, 6 runs (100 to 103 atoms): 205 to 713 s each on 16 vCPUs (AMD EPYC, Intel Xeon).", "r²SCAN response to a field in VASP, 4 runs (100 to 103 atoms): 906 to 3,509 s each on 16 vCPUs (AMD EPYC, Intel Xeon).", "r²SCAN+rVV10 force constants in VASP, 4 runs (100 to 103 atoms): 603 to 879 s each on 16 vCPUs (AMD EPYC, Intel Xeon).", "r²SCAN+rVV10 elastic constants in VASP, 6 runs (100 to 103 atoms): 735 to 1,080 s each on 16 vCPUs (AMD EPYC, Intel Xeon).", "HSE06 levels in VASP, 4 runs (100 to 103 atoms): 211 to 281 s each on 16 vCPUs (AMD EPYC, Intel Xeon).", "r²SCAN optical spectrum in VASP, 4 runs (100 to 103 atoms): 717 to 1,150 s each on 16 vCPUs (AMD EPYC)."]}